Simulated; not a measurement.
{"formula": "KY(TeO3)2", "space_group": "Pnma", "property": "the gap and the moments in a hybrid functional", "method": {"name": "a hybrid functional, starting from the crystal as relaxed in r²SCAN", "program": "dft", "settings": {"hybrid": "PBE0"}, "run_in": "PBE0", "as_run": ["The DFT code calculated the crystal as relaxed in r²SCAN, with no atom moved, in PBE0, which has 25% exact exchange at every range, with the rest of exchange and correlation from PBE."], "in_general": "Bands and any moments are made self-consistent in the hybrid from the ground state's magnetic order, with atoms held and without spin–orbit coupling. The less a crystal screens, the more exact exchange it needs. In our tests against 125 nonmagnetic solids' measured gaps, HSE06 was mostly nearer where PBE0 gave under 5 eV, which averaged 0.5 too wide. PBE0 was nearer above. Beyond 6.5 eV both fell short. The DFT code gives the levels and the moments, and our own scripts find the band edges among them."}, "notes": ["The DFT code calculated the crystal as relaxed in r²SCAN, with no atom moved, in PBE0, which has 25% exact exchange at every range, with the rest of exchange and correlation from PBE."], "values": {"band_gap_by_PBE0_in_eV": 4.97}, "structure": {"cell": {"a": 13.617, "b": 6.013, "c": 8.601}, "sites": [["K", "4c", 0.1277, 0.25, 0.002], ["Y", "4c", 0.4086, 0.25, 0.7882], ["Te", "4c", 0.1975, 0.25, 0.5055], ["Te", "4c", 0.4205, 0.25, 0.2205], ["O", "4c", 0.3318, 0.25, 0.5534], ["O", "4c", 0.4791, 0.25, 0.0242], ["O", "8d", 0.0099, 0.5135, 0.8065], ["O", "8d", 0.2012, 0.0106, 0.368]], "relaxed_in": "r²SCAN", "starting_structure": "a measured one from the Crystallography Open Database"}, "notes_on_the_results": {"notes": ["Band gap (PBE0): 4.97 eV, direct, at Γ. r²SCAN's own gap is 3.45 eV, and direct."]}, "run_times": {"this_calculation": ["PBE0 single point with band energies (40 atoms, 8 k-points, bands at 4 k-points): 2.1 min on 16 vCPUs (AMD EPYC)."]}}